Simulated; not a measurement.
{"formula": "LaAu8Zn4", "space_group": "I4/mmm", "property": "optical response and colour of a metal", "method": {"name": "r²SCAN", "program": "dft", "known_error": "In our tests on 21 metals, its reflectance near 633 nm missed the measured one by 4 percentage points in the median, but by 19 to 28 in copper, TiN and AuAl₂, and in an earlier test by 38 in VN."}, "notes": ["The spectrum is that of independent particles, without local fields or spin–orbit coupling. The free electrons' damping isn't calculated, but taken as 0.1 eV. The transitions between bands are smeared by 0.1 eV, and their lifetimes, which would smooth peaks and dips, are left out.", "A reflectance is a flat surface's at normal incidence, and the colour is that of its mirror reflection in daylight. They and ε are means over polarisations. The film is free-standing and has that mean ε, and the sunlight is AM1.5G. The sphere is far smaller than the wavelength, and a value for a range is a mean over photon energy.", "r²SCAN puts the filled d bands of Au too high, so any transitions from them begin too low, in a true metal by some tenths of an eV. r²SCAN misplaces the f levels of La, so the transitions from or to them are unreliable.", "The lowest plasmon is taken as the first energy at which ε₁ rises through zero with an ε₂ under 2, or under 5 if that zero is sharp."], "values": {"unscreened_plasma_energy_of_free_electrons_eV": 5.51, "least_unscreened_plasma_energy_over_polarisations_eV": 5.34, "polarisation_of_plasmon_and_onset": "none, as they are those of the mean ε", "lowest_plasmon_eV": null, "interband_onset_eV": null, "reflectance_percent": {"450 nm": 62, "550 nm": 72, "633 nm": 77, "650 nm": 77}, "permittivity_at_633_nm": {"ε1": -18, "ε2": 14}, "interband_ε2": {"0.5 eV": 75, "0.75 eV": 74, "1 eV": 57, "1.25 eV": 43, "1.5 eV": 28, "2 eV": 13, "3 eV": 5.9, "5 eV": 5.9}, "plasmonic_quality_−ε1/ε2_at_633_nm": 1.3, "colour_CIELAB": {"L*": 88, "a*": 1, "b*": 8, "C*": 8}, "sunlight_absorbed_by_an_opaque_piece_percent": 27, "daylight_through_a_10_nm_film_percent": 31, "width_of_hyperbolic_range_eV": 0.0, "absorption_of_a_small_sphere_in_water_um2_per_um3": {"400 to 700 nm": 24, "700 to 1350 nm": 2.8}, "mean_interband_ε2_from_800_to_2500_nm": 55}, "structure": {"cell": {"a": 9.281, "c": 5.367}, "sites": [["La", "2a", 0, 0, 0], ["Au", "8i", 0.3367, 0, 0], ["Au", "8j", 0.2804, 0.5, 0], ["Zn", "8f", 0.25, 0.25, 0.25]], "relaxed_in": "r²SCAN", "starting_structure": "a calculated one from the Alexandria database"}, "ground_state": {"method": "r²SCAN", "program": "dft", "energy_above_hull_meV_per_atom": 3, "magnetic_order": "none"}, "notes_on_the_results": {"notes": ["The free electrons' plasma energy is 5.51 eV (5.6 across c and 5.3 along c). The mean ε₁ first rises through zero at 7.38 eV, but with an ε₂ of 2.7 that is too damped to count as a plasmon. With such a loss a zero counts only if its width is under a fifth of its energy, and this one's width is 2.95 eV. The mean ε has no plasmon up to 22 eV.", "Up to 8 eV, the mean ε₂ of the transitions between bands has a local peak of 8.0 at 4.2 eV. It is already over 1 at 0.3 eV, the lowest energy that is looked at, so no onset is given.", "Between 0.5 and 5 eV, a small sphere of it in water absorbs with its most prominent peak at 3.10 eV, where its cross-section for each volume is 57 μm² per μm³ and ε is −3.4 + 5.3i for the polarisation that absorbs most. By 5 eV that cross-section has risen further, to 85. The sphere's plasmon needs ε₁ near −3.5 and a small ε₂.", "From 3.83 eV to 4.09 eV, ε₁ is negative for one polarisation and positive for another. But to count as hyperbolic it has to be larger in size than ε₂ in both, and no such range is 0.05 eV wide. Within that stretch it comes nearest at 3.96 eV, where ε is 0.46 + 7.7i across c and −2.3 + 7.5i along c."]}, "run_times": {"this_property": ["r²SCAN single point with independent-particle optics (13 atoms, 256 k-points, 128-point k-mesh for the optics, 188 bands, k·p interpolation between the k-points): 2.0 min on 4 vCPUs (AMD EPYC)."]}}